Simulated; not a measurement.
{"material": "amorphous Nd₀.₇Ta₀.₃O₁.₈ on GaN", "family": "amorphous insulators on GaN and silicon carbide", "design": {"channel": "GaN", "host": "Nd", "guest": "Ta", "share": 0.3, "nitrogen": 0}, "what": "one cell of amorphous Nd₀.₇Ta₀.₃O₁.₈", "formula": "Nd24Ta10O61", "method": "Quenched from the melt with the learned potential PET-MAD, which also gave the vibrations, and relaxed with its cell in r²SCAN (our DFT code). The gap with vibrations is from one snapshot, so its difference from the gap at rest is noisy. A gap is at Γ. It passes over one filled level for every 20 anions, and up to as many empty ones that are spread over fewer than ten atoms. The optical permittivity is from r²SCAN in VASP.", "check_against_measurements": {"summary": "Barriers for holes were compared with 18 photoemission values from three groups, mostly of simple oxides on GaN. A change of insulator within one group's values was 0.63 eV off, against 1.03 eV for predicting no change, but among the metal oxides alone it was hardly better than predicting no change. Barriers for electrons failed the same check (1.6 eV off, no better than no change), and oxynitrides, the interface's own dipole and the other properties are unchecked.", "properties": {"barrier for holes": {"bar": "missed, with an error in a change of 0.63 eV, where 0.5 was allowed and predicting no change gives 1.03", "least_change_taken_as_resolved": "0.65 eV"}}, "failed": {"barrier for electrons": "an error in a change of 1.63 eV, against a bar of 0.50 and 1.60 for predicting no change"}}, "caveats": ["The learned potential treated Nd as La. DFT has Nd with its 4f shell in the core, so the edges leave out any 4f levels.", "The hybrid's gaps of these glasses can miss those of real films by about 2 eV either way. Silica's is 9.9 eV against a measured 8.9 (Afanas'ev and Stesmans, 2000), and MgO's barriers on GaN are 2.3 eV for holes and 0.1 for electrons, against a measured 1.2 and 2.8 (Supardan and colleagues, 2019)."], "caution": "Some of these results are doubtful; see the notes after them.", "quench_ps": 13.8, "partly_crystallised": false, "density_g_cm3": 7.286, "optical_permittivity_zz": 4.174, "gap_ev": {"r2scan": 3.918, "hse06": 4.931, "dielectric_dependent_pbe0": 5.593, "dielectric_dependent_pbe0_with_vibrations": 5.111}, "cations": {"Nd": {"anions_around": 7.292, "median_bond_angstrom": 2.456}, "Ta": {"anions_around": 5.6, "median_bond_angstrom": 1.95}}, "largest_force_left_ev_angstrom": 0.027, "structure_from_learned_potential": {"lattice_angstrom": [[11.498, 0.0, 0.0], [0.0, 11.498, 0.0], [0.0, 0.0, 11.498]], "sites_fractional": [["Nd", 0.1165, 0.2235, 0.0928], ["O", 0.0979, 0.1229, 0.9158], ["Nd", 0.2213, 0.5239, 0.112], ["Nd", 0.9572, 0.7437, 0.4391], ["O", 0.5471, 0.5945, 0.3462], ["Nd", 0.2246, 0.3728, 0.4484], ["Nd", 0.0904, 0.8328, 0.139], ["O", 0.9275, 0.9739, 0.1458], ["O", 0.959, 0.9894, 0.5558], ["O", 0.9291, 0.7643, 0.241], ["O", 0.6693, 0.5263, 0.7005], ["O", 0.4114, 0.8437, 0.2578], ["O", 0.5442, 0.7931, 0.7903], ["Nd", 0.5592, 0.0276, 0.0222], ["O", 0.1507, 0.838, 0.7124], ["Nd", 0.4915, 0.8928, 0.6373], ["O", 0.6691, 0.1999, 0.3474], ["Nd", 0.8646, 0.5294, 0.6267], ["O", 0.3742, 0.013, 0.4344], ["O", 0.2873, 0.7817, 0.9523], ["O", 0.8285, 0.4208, 0.2373], ["Ta", 0.6938, 0.4512, 0.8458], ["O", 0.0249, 0.6543, 0.6367], ["Ta", 0.3744, 0.788, 0.0981], ["Nd", 0.6001, 0.5527, 0.1309], ["O", 0.8212, 0.1032, 0.725], ["O", 0.7177, 0.1344, 0.9406], ["Ta", 0.679, 0.1837, 0.7731], ["O", 0.0636, 0.412, 0.2166], ["O", 0.6945, 0.0009, 0.1768], ["O", 0.7862, 0.829, 0.0255], ["Ta", 0.4212, 0.3035, 0.9399], ["O", 0.7887, 0.3294, 0.7774], ["O", 0.2865, 0.9497, 0.1015], ["Nd", 0.1669, 0.3871, 0.7828], ["O", 0.8406, 0.5625, 0.8555], ["O", 0.233, 0.2677, 0.6241], ["O", 0.3202, 0.0106, 0.6745], ["O", 0.835, 0.3745, 0.4809], ["Nd", 0.414, 0.1914, 0.6357], ["O", 0.1974, 0.6014, 0.7838], ["O", 0.8244, 0.7793, 0.6027], ["Nd", 0.6292, 0.3725, 0.4395], ["O", 0.1718, 0.7663, 0.4819], ["O", 0.5538, 0.0762, 0.7822], ["Nd", 0.4063, 0.6448, 0.8414], ["O", 0.6273, 0.2362, 0.6225], ["O", 0.4116, 0.6219, 0.0745], ["Ta", 0.1955, 0.6811, 0.6311], ["O", 0.2514, 0.1557, 0.2545], ["O", 0.6819, 0.9781, 0.5781], ["O", 0.571, 0.3225, 0.8416], ["Nd", 0.4251, 0.2741, 0.2412], ["O", 0.5255, 0.2332, 0.0516], ["O", 0.2434, 0.7087, 0.1992], ["O", 0.6888, 0.7198, 0.2106], ["O", 0.7282, 0.419, 0.0139], ["Nd", 0.0268, 0.7217, 0.8498], ["O", 0.0056, 0.3837, 0.6669], ["Nd", 0.929, 0.467, 0.0438], ["O", 0.0046, 0.5402, 0.4182], ["O", 0.7724, 0.6194, 0.4449], ["O", 0.5471, 0.7995, 0.4594], ["O", 0.4694, 0.0716, 0.218], ["Nd", 0.7138, 0.7413, 0.8604], ["Ta", 0.9518, 0.4082, 0.3445], ["O", 0.0582, 0.8904, 0.9455], ["Nd", 0.2282, 0.975, 0.867], ["Ta", 0.8048, 0.8684, 0.1835], ["O", 0.2491, 0.5491, 0.5415], ["Nd", 0.9271, 0.229, 0.5857], ["O", 0.3086, 0.4809, 0.2957], ["Nd", 0.607, 0.0151, 0.3685], ["Nd", 0.9103, 0.043, 0.9437], ["O", 0.5885, 0.3874, 0.2331], ["O", 0.7582, 0.863, 0.3596], ["Nd", 0.3492, 0.6679, 0.3782], ["O", 0.3569, 0.7318, 0.6468], ["O", 0.0316, 0.2768, 0.4113], ["O", 0.3202, 0.334, 0.0708], ["O", 0.4273, 0.301, 0.4559], ["O", 0.3461, 0.1871, 0.8644], ["O", 0.0519, 0.6394, 0.0338], ["Ta", 0.317, 0.0021, 0.2739], ["O", 0.3653, 0.4387, 0.862], ["O", 0.8522, 0.8902, 0.799], ["O", 0.5175, 0.8302, 0.0333], ["Nd", 0.7315, 0.2474, 0.1461], ["Ta", 0.6598, 0.7122, 0.3769], ["Nd", 0.1805, 0.9635, 0.5356], ["O", 0.9209, 0.2382, 0.0754], ["O", 0.5949, 0.5766, 0.917], ["O", 0.1028, 0.3933, 0.9731], ["O", 0.1716, 0.9382, 0.3218], ["Ta", 0.8271, 0.9365, 0.6398]]}, "structure_after_r2scan": {"lattice_angstrom": [[11.842, -0.137, -0.362], [-0.137, 10.918, 0.07], [-0.362, 0.07, 11.026]], "sites_fractional": [["Nd", 0.1042, 0.2328, 0.1202], ["O", 0.1017, 0.1572, 0.9105], ["Nd", 0.2342, 0.5273, 0.0952], ["Nd", 0.961, 0.7376, 0.44], ["O", 0.5584, 0.5861, 0.4239], ["Nd", 0.2117, 0.3583, 0.4273], ["Nd", 0.0868, 0.8313, 0.1503], ["O", 0.9209, 0.9562, 0.1232], ["O", 0.9689, 0.9556, 0.5485], ["O", 0.9241, 0.7439, 0.2346], ["O", 0.688, 0.5326, 0.6939], ["O", 0.3889, 0.8593, 0.3042], ["O", 0.5599, 0.8244, 0.8156], ["Nd", 0.5776, 0.9836, 0.9637], ["O", 0.1635, 0.8381, 0.721], ["Nd", 0.4849, 0.904, 0.6367], ["O", 0.6402, 0.2032, 0.3232], ["Nd", 0.8808, 0.5002, 0.6425], ["O", 0.3642, 0.0311, 0.466], ["O", 0.3612, 0.8508, 0.9479], ["O", 0.8259, 0.4295, 0.2186], ["Ta", 0.6533, 0.4288, 0.8263], ["O", 0.0249, 0.6507, 0.6383], ["Ta", 0.3743, 0.8163, 0.1248], ["Nd", 0.6143, 0.5833, 0.1078], ["O", 0.8574, 0.1038, 0.6999], ["O", 0.7283, 0.0941, 0.8935], ["Ta", 0.6913, 0.1494, 0.7208], ["O", 0.0631, 0.4231, 0.2118], ["O", 0.7088, 0.0088, 0.1549], ["O", 0.7436, 0.778, 0.0329], ["Ta", 0.4113, 0.2997, 0.9487], ["O", 0.7592, 0.3112, 0.7758], ["O", 0.2635, 0.9585, 0.1212], ["Nd", 0.1609, 0.3445, 0.8061], ["O", 0.8811, 0.5843, 0.8474], ["O", 0.1786, 0.2023, 0.5915], ["O", 0.3298, 0.0076, 0.6967], ["O", 0.8505, 0.3462, 0.4735], ["Nd", 0.4083, 0.2015, 0.637], ["O", 0.2057, 0.6042, 0.8014], ["O", 0.7733, 0.7707, 0.5939], ["Nd", 0.655, 0.3827, 0.4331], ["O", 0.1667, 0.7576, 0.4792], ["O", 0.5441, 0.083, 0.7581], ["Nd", 0.4074, 0.6674, 0.852], ["O", 0.6151, 0.2451, 0.5962], ["O", 0.4231, 0.6513, 0.0768], ["Ta", 0.1952, 0.6695, 0.6341], ["O", 0.2431, 0.1896, 0.2873], ["O", 0.6868, 0.0011, 0.6084], ["O", 0.5149, 0.3432, 0.8033], ["Nd", 0.4333, 0.2931, 0.2602], ["O", 0.534, 0.2109, 0.0235], ["O", 0.2534, 0.7132, 0.1982], ["O", 0.6739, 0.7203, 0.2526], ["O", 0.7196, 0.4243, 0.9906], ["Nd", 0.0379, 0.7251, 0.8481], ["O", 0.0045, 0.3531, 0.6891], ["Nd", 0.9299, 0.4736, 0.032], ["O", 0.0173, 0.5277, 0.4261], ["O", 0.7945, 0.5916, 0.4534], ["O", 0.5671, 0.8268, 0.4679], ["O", 0.4371, 0.0894, 0.2307], ["Nd", 0.7259, 0.7183, 0.8185], ["Ta", 0.9468, 0.4055, 0.3351], ["O", 0.0697, 0.9039, 0.9515], ["Nd", 0.2295, 0.995, 0.8754], ["Ta", 0.8022, 0.8571, 0.1817], ["O", 0.2459, 0.5291, 0.5535], ["Nd", 0.9789, 0.198, 0.561], ["O", 0.3106, 0.4799, 0.2899], ["Nd", 0.589, 0.9916, 0.3177], ["Nd", 0.9238, 0.0613, 0.9325], ["O", 0.5861, 0.4146, 0.2147], ["O", 0.7849, 0.871, 0.3673], ["Nd", 0.3567, 0.6561, 0.3989], ["O", 0.3594, 0.7289, 0.6394], ["O", 0.0238, 0.2548, 0.3673], ["O", 0.3124, 0.2977, 0.078], ["O", 0.4034, 0.3148, 0.4633], ["O", 0.3222, 0.2075, 0.8388], ["O", 0.0666, 0.6443, 0.0404], ["Ta", 0.3003, 0.024, 0.2986], ["O", 0.3604, 0.4618, 0.9191], ["O", 0.8715, 0.8751, 0.7912], ["O", 0.5236, 0.8767, 0.1337], ["Nd", 0.7181, 0.2464, 0.1324], ["Ta", 0.6749, 0.7091, 0.4246], ["Nd", 0.1857, 0.9691, 0.5522], ["O", 0.9111, 0.2345, 0.0661], ["O", 0.5858, 0.581, 0.8917], ["O", 0.0998, 0.3992, 0.9812], ["O", 0.1529, 0.9572, 0.331], ["Ta", 0.8355, 0.93, 0.6323]]}, "notes_on_the_results": {"known_limit": "Against 12 measured cases on GaN and SiC, ten of this method's conduction edges were within about 0.8 eV, as often high as low. MgO's was about 3 eV too low, and that of an oxide of Al and Ti 1.5 eV too high. So a change in the barrier for electrons between insulators was no better than predicting none. Where our DFT code holds a lanthanide's 4f shell in the core, it uses pslibrary's PAW files with an added f projector. That projector was set by agreement with VASP, so a repeat in VASP isn't wholly independent. "}, "run_times": ["r²SCAN and HSE06 on the channel's crystal in our DFT code (4 atoms): 11 s on 16 vCPUs (Intel Xeon).", "melt, quench and vibrations of the glass with PET-MAD, 6 runs (95 atoms): 1,737 to 1,846 s each on 4 vCPUs (AMD EPYC).", "r²SCAN relaxation of the glass in our DFT code, 6 runs (95 atoms): 216 to 646 s each on 16 vCPUs (AMD EPYC, Intel Xeon).", "levels of the glass in our DFT code, once with HSE06 and twice with dielectric-dependent PBE0, 6 runs (95 atoms): 263 to 421 s each on 16 vCPUs (AMD EPYC, Intel Xeon).", "melt and quench of the insulator on the channel with PET-MAD, 10 runs (278 atoms): 672 to 1,370 s each on 16 vCPUs (AMD EPYC, Intel Xeon).", "r²SCAN relaxation of the stack in our DFT code, 10 runs (368 atoms): 558 to 1,104 s each on 16 vCPUs (AMD EPYC, Intel Xeon)."]}